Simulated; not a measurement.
{"material": "amorphous SiO₂/largely crystalline HfO₂ with an oxide layer of 75% Sn and 25% Ti", "family": "dipole layers between amorphous silica and largely crystalline hafnia", "design": {"dopant": "Ti", "codopant": "Sn", "share": 75}, "added_cations_1e14_per_cm2": {"Sn": 5.44, "Ti": 1.81}, "method": "Learned potentials made this structure. NEP89 quenched the two films, and PET-MAD relaxed them, and then, with every mass set to 25 u, melted the middle of the stack at 5000 K, held it at 3200 K for 4.5 ps, cooled it to 1400 K in 9 ps and then to 100 K, and relaxed it. r²SCAN at 500 eV (PAW, Γ point, dipole correction) then relaxed it for up to 12 steps, towards 0.12 eV/Å. Atoms tagged 0 stayed where the potentials put them, and those tagged 2 moved as one body. The undoped stacks' and crystalline oxides' values were calculated beforehand in the DFT code, with the same PAW files. A threshold shift is the vacuum step of a blank, which is the same stack with a layer of HfO₂, less this stack's.", "check_against_measurements": "This method missed its check: for six elements, differences between mean shifts were 0.32 V off, where 0.25 was allowed and predicting no change gives 0.44. That supports a large change's direction, and not its size. The other quantities are unchecked. No measured shift was compared for Sn. Measured with Ti alone, in other stacks: about +0.25 V for 1 nm of its oxide (Maeng et al., Applied Physics Letters 96, 082905, 2010).", "limits": "There is no silicon channel, gate metal or fixed charge, and the layer was put at the interface by hand. The potentials have no explicit long-range electrostatics. PET-MAD's energies favour large dipoles more than r²SCAN's do, so it probably exaggerates differences between layers. The slab's free faces can set its gap. The melt's height is fixed by an assumed volume for each oxide, which the added thickness mostly repeats.", "note": "This is one small glass. Its step scatters from glass to glass by 0.6 to 1.2 V, depending on the layer, so only the mean of many is a prediction. A state's shares are as the DFT code divides it among the atoms, and another division would give other shares.", "zero_of_the_shifts": "The blank only adds HfO₂ to HfO₂, which should shift nothing, yet its vacuum step lies 0.26 ± 0.05 V from that of the stack with no layer, for an unknown cause. So the zero of these shifts is unsure by about that much, and those from the blank were mostly more negative than the measured ones. This layer's mean shift is negative from the blank and positive from the stack with no layer, so the calculation doesn't show which way it moves a threshold.", "threshold_shift_of_all_cells_V": {"mean": -0.177, "standard_error": 0.064, "cells": 120, "mean_from_the_stack_with_no_layer": 0.059}, "r2SCAN": {"vacuum_step_hafnia_less_silica_eV": -0.795, "slab_gap_eV": 1.916, "highest_filled_state_shares": {"Si": 0.0, "O": 0.95, "Hf": 0.04, "Sn": 0.01, "Ti": 0.0}, "lowest_empty_state_shares": {"Si": 0.03, "O": 0.53, "Hf": 0.01, "Sn": 0.43, "Ti": 0.01}, "threshold_shift_V": -0.446, "largest_force_left_eV_per_angstrom": 0.623, "dopants": {"Sn": {"effective_coordination_number": 5.04, "oxygen_bond_angstrom": 2.041, "share_of_its_oxygens_on_Si": 0.36, "share_of_its_oxygens_on_Hf": 0.64}, "Ti": {"effective_coordination_number": 5.02, "oxygen_bond_angstrom": 1.917, "share_of_its_oxygens_on_Si": 0.18, "share_of_its_oxygens_on_Hf": 0.73}}, "Si_O_Si_bridges": 42, "oxygens_on_one_Si": 12, "O_O_bonds": 0}, "structure_from_the_learned_potentials": {"cell_angstrom": [10.5, 10.5, 29.0], "elements": "Si Si O O O O Si Si O Si Si Si O O Si O O O O O Si Si Si O Si Si O O Si Si O Si O O O O O Si Si O O O O O O O O O O O Si O Si O O O Si O O O Si O O O O O O O O Si Si O O O O O Hf Hf Hf O O O Hf O O O O O Hf O Hf O Hf O O O O Hf O O Hf O Hf Hf Hf O O Hf Hf O Hf O O O O O Hf O O O O O Hf Hf Hf O Hf O Hf O O O O O O Hf O O O O O Hf O Hf O Sn O Sn Sn O Ti O O O O O O O O Sn O Sn Sn O Ti O O O", "tags": "111011101000100000101010100111110001000011100110010010100101111001100101112111111212122221212121122212221112112222121112212121122211112222221121111111111111111111111111", "positions_angstrom": [[0.249, 0.897, 10.885], [8.015, 1.182, 9.166], [2.432, 5.816, 9.591], [2.651, 1.291, 7.18], [4.791, 10.4, 14.97], [9.801, 7.746, 11.584], [3.581, 8.557, 12.516], [8.625, 1.405, 6.071], [7.191, 4.384, 11.458], [2.862, 2.906, 7.111], [1.826, 6.92, 8.464], [10.411, 3.842, 6.021], [0.162, 5.865, 17.925], [6.499, 3.457, 7.344], [7.624, 4.631, 7.388], [4.256, 3.054, 6.189], [7.015, 5.874, 6.564], [8.949, 10.359, 5.648], [2.558, 2.451, 15.73], [7.37, 8.236, 5.522], [10.038, 10.37, 13.804], [3.783, 0.12, 7.218], [3.482, 4.521, 9.845], [3.461, 9.398, 6.187], [8.2, 7.99, 11.663], [7.291, 8.768, 8.729], [8.755, 1.414, 7.714], [9.718, 6.402, 14.901], [7.098, 5.214, 12.844], [6.765, 4.076, 9.948], [9.89, 8.798, 14.191], [2.218, 3.851, 14.868], [2.096, 7.242, 5.318], [6.136, 8.044, 7.839], [7.091, 1.838, 5.585], [1.495, 3.589, 13.425], [9.135, 4.276, 6.934], [0.604, 6.722, 5.805], [6.324, 7.329, 6.375], [3.176, 3.6, 8.569], [5.165, 4.581, 9.818], [8.794, 0.648, 14.553], [7.115, 2.458, 9.689], [7.843, 4.937, 8.952], [9.776, 2.42, 5.439], [7.54, 8.018, 10.146], [1.504, 8.376, 9.04], [1.421, 3.504, 6.604], [3.222, 7.095, 7.64], [2.944, 1.542, 12.874], [3.409, 7.758, 6.162], [8.639, 8.682, 7.77], [4.249, 6.045, 13.966], [4.869, 7.239, 5.653], [3.102, 8.818, 10.99], [10.0, 7.893, 5.54], [8.78, 8.806, 6.121], [1.434, 0.184, 10.03], [7.026, 10.352, 8.977], [7.704, 6.706, 12.58], [2.147, 2.777, 12.176], [5.591, 5.484, 13.3], [0.873, 2.347, 11.233], [5.224, 0.85, 6.993], [3.758, 9.966, 8.679], [3.544, 4.702, 14.504], [3.066, 3.77, 11.23], [0.204, 5.249, 5.184], [0.657, 6.54, 7.422], [2.492, 9.505, 9.688], [5.748, 2.313, 6.472], [9.304, 0.961, 10.146], [0.443, 3.395, 17.83], [6.224, 2.662, 20.156], [7.98, 2.677, 23.81], [6.751, 8.73, 15.141], [4.651, 8.709, 16.185], [4.718, 4.56, 19.694], [4.944, 7.993, 19.611], [3.697, 6.334, 19.91], [3.056, 4.588, 18.173], [2.73, 6.181, 23.804], [9.903, 7.691, 19.709], [10.422, 2.68, 23.753], [8.876, 5.87, 19.977], [7.982, 6.175, 23.805], [2.724, 9.68, 23.808], [10.376, 7.932, 21.796], [9.127, 7.928, 23.383], [1.248, 4.815, 15.686], [6.54, 9.676, 22.283], [1.113, 2.632, 20.092], [9.128, 0.926, 23.385], [0.977, 6.074, 20.209], [7.653, 4.423, 21.994], [6.227, 0.873, 18.291], [9.125, 9.701, 19.831], [3.874, 0.928, 23.383], [5.126, 0.927, 21.798], [7.655, 0.924, 21.997], [9.878, 4.815, 16.351], [5.127, 7.926, 21.796], [3.874, 7.929, 23.38], [3.876, 4.429, 23.385], [2.272, 2.686, 18.234], [6.338, 9.601, 20.188], [7.806, 4.276, 13.972], [1.29, 6.181, 22.277], [7.585, 9.747, 18.454], [6.237, 6.298, 20.04], [6.54, 6.175, 22.282], [7.654, 7.928, 21.995], [5.126, 4.427, 21.8], [10.378, 0.928, 21.797], [1.184, 10.055, 20.17], [10.423, 6.18, 23.75], [10.173, 4.285, 19.555], [3.477, 7.862, 17.913], [5.88, 8.597, 17.816], [2.404, 7.932, 21.989], [2.405, 0.931, 21.992], [6.649, 1.55, 13.603], [6.539, 2.674, 22.283], [10.185, 0.966, 19.698], [1.288, 9.681, 22.278], [8.953, 2.659, 19.942], [4.813, 0.985, 19.694], [10.418, 9.681, 23.753], [1.291, 2.68, 22.28], [2.729, 2.68, 23.809], [8.98, 9.461, 16.793], [8.009, 6.244, 16.704], [0.724, 0.467, 14.836], [0.814, 0.74, 17.869], [5.165, 9.676, 23.751], [9.127, 4.425, 23.381], [5.171, 2.676, 23.757], [5.173, 6.18, 23.756], [7.976, 9.677, 23.816], [2.405, 4.43, 21.994], [2.819, 9.734, 16.336], [7.339, 2.681, 18.408], [10.377, 4.426, 21.795], [2.289, 9.716, 18.393], [3.384, 0.988, 18.203], [2.11, 6.374, 18.493], [8.142, 7.755, 18.683], [8.522, 7.889, 15.601], [6.386, 10.09, 13.626], [6.994, 2.561, 16.322], [7.582, 5.901, 18.55], [3.782, 9.639, 19.841], [7.851, 9.385, 12.425], [8.728, 1.091, 18.049], [8.619, 4.303, 18.061], [3.476, 6.925, 12.807], [4.433, 7.048, 15.222], [3.746, 2.784, 19.794], [0.959, 8.134, 18.481], [0.393, 7.135, 13.235], [5.113, 9.018, 12.571], [2.832, 0.513, 14.66], [9.9, 0.938, 16.388], [10.476, 0.146, 12.303], [7.716, 2.543, 14.721], [9.517, 2.835, 15.666], [2.574, 9.282, 13.558], [6.149, 4.506, 18.292]]}, "structure_after_r2SCAN": {"cell_angstrom": [10.5, 10.5, 29.0], "elements": "Si Si O O O O Si Si O Si Si Si O O Si O O O O O Si Si Si O Si Si O O Si Si O Si O O O O O Si Si O O O O O O O O O O O Si O Si O O O Si O O O Si O O O O O O O O Si Si O O O O O Hf Hf Hf O O O Hf O O O O O Hf O Hf O Hf O O O O Hf O O Hf O Hf Hf Hf O O Hf Hf O Hf O O O O O Hf O O O O O Hf Hf Hf O Hf O Hf O O O O O O Hf O O O O O Hf O Hf O Sn O Sn Sn O Ti O O O O O O O O Sn O Sn Sn O Ti O O O", "tags": "111011101000100000101010100111110001000011100110010010100101111001100101112111111212122221212121122212221112112222121112212121122211112222221121111111111111111111111111", "positions_angstrom": [[0.277, 1.058, 10.786], [7.993, 1.21, 9.153], [2.433, 5.833, 9.591], [2.651, 1.291, 7.18], [4.68, 10.812, 14.897], [9.846, 8.124, 11.674], [3.336, 8.537, 12.462], [8.625, 1.405, 6.071], [7.142, 4.548, 11.433], [2.862, 2.906, 7.111], [1.826, 6.92, 8.464], [10.411, 3.842, 6.021], [0.182, 6.337, 17.708], [6.499, 3.457, 7.344], [7.624, 4.631, 7.388], [4.256, 3.054, 6.189], [7.015, 5.874, 6.564], [8.949, 10.359, 5.648], [2.472, 2.93, 15.712], [7.37, 8.236, 5.522], [10.018, 10.968, 13.752], [3.783, 0.12, 7.218], [3.519, 4.564, 9.798], [3.461, 9.398, 6.187], [8.187, 8.22, 11.651], [7.291, 8.768, 8.729], [8.755, 1.414, 7.714], [9.878, 7.061, 14.794], [7.068, 5.491, 12.741], [6.759, 4.119, 9.937], [9.716, 9.427, 14.17], [2.193, 4.258, 14.732], [2.096, 7.242, 5.318], [6.136, 8.044, 7.839], [7.091, 1.838, 5.585], [1.557, 3.79, 13.304], [9.135, 4.276, 6.934], [0.604, 6.722, 5.805], [6.324, 7.329, 6.375], [3.176, 3.6, 8.569], [5.183, 4.642, 9.743], [8.767, 1.286, 14.311], [7.101, 2.486, 9.715], [7.843, 4.937, 8.952], [9.776, 2.42, 5.439], [7.622, 8.038, 10.128], [1.47, 8.397, 8.992], [1.421, 3.504, 6.604], [3.222, 7.095, 7.64], [2.87, 1.625, 12.847], [3.409, 7.758, 6.162], [8.639, 8.682, 7.77], [4.249, 6.276, 13.904], [4.869, 7.239, 5.653], [3.045, 8.844, 10.918], [10.0, 7.893, 5.54], [8.78, 8.806, 6.121], [1.419, 0.245, 9.97], [7.026, 10.352, 8.977], [7.793, 6.908, 12.516], [2.172, 2.907, 12.094], [5.583, 5.883, 13.151], [0.938, 2.511, 11.084], [5.224, 0.85, 6.993], [3.758, 9.966, 8.679], [3.644, 4.897, 14.463], [3.182, 3.824, 11.208], [0.204, 5.249, 5.184], [0.657, 6.54, 7.422], [2.447, 9.542, 9.616], [5.748, 2.313, 6.472], [9.309, 1.054, 10.113], [0.355, 3.886, 17.592], [6.144, 3.277, 19.953], [7.939, 3.272, 23.615], [6.677, 9.15, 15.047], [4.588, 9.064, 16.049], [4.684, 5.09, 19.506], [4.889, 8.536, 19.462], [3.663, 6.866, 19.735], [2.991, 5.121, 17.982], [2.69, 6.776, 23.609], [9.881, 8.324, 19.511], [10.381, 3.274, 23.558], [8.844, 6.507, 19.744], [7.941, 6.77, 23.61], [2.683, 10.275, 23.612], [10.335, 8.527, 21.601], [9.086, 8.523, 23.188], [1.201, 5.318, 15.359], [6.499, 10.271, 22.088], [1.044, 3.215, 19.885], [9.087, 1.52, 23.19], [0.921, 6.687, 20.005], [7.612, 5.018, 21.798], [6.162, 1.449, 18.138], [9.035, 10.267, 19.646], [3.833, 1.522, 23.188], [5.085, 1.521, 21.603], [7.614, 1.519, 21.802], [9.849, 5.31, 16.169], [5.086, 8.52, 21.601], [3.833, 8.524, 23.185], [3.836, 5.023, 23.189], [2.208, 3.221, 18.083], [6.288, 10.156, 19.986], [7.738, 4.635, 13.92], [1.25, 6.776, 22.082], [7.498, 10.347, 18.293], [6.243, 6.907, 19.804], [6.499, 6.77, 22.087], [7.613, 8.523, 21.8], [5.085, 5.022, 21.605], [10.337, 1.522, 21.602], [1.092, 10.572, 19.972], [10.382, 6.775, 23.555], [10.123, 4.863, 19.374], [3.432, 8.375, 17.748], [5.829, 9.12, 17.649], [2.363, 8.527, 21.794], [2.364, 1.526, 21.796], [6.479, 1.849, 13.45], [6.498, 3.268, 22.088], [10.102, 1.547, 19.554], [1.247, 10.276, 22.082], [8.892, 3.265, 19.777], [4.739, 1.54, 19.519], [10.377, 10.276, 23.557], [1.25, 3.275, 22.084], [2.688, 3.275, 23.614], [8.901, 10.175, 16.601], [8.042, 6.659, 16.389], [0.701, 1.006, 14.772], [0.767, 1.288, 17.727], [5.124, 10.271, 23.555], [9.086, 5.02, 23.185], [5.13, 3.271, 23.562], [5.132, 6.775, 23.561], [7.935, 10.272, 23.62], [2.364, 5.025, 21.798], [2.689, 10.11, 16.144], [7.271, 3.272, 18.246], [10.336, 5.021, 21.599], [2.214, 10.256, 18.258], [3.32, 1.515, 17.987], [2.07, 6.91, 18.322], [8.219, 8.331, 18.243], [8.48, 8.472, 15.659], [6.207, 10.398, 13.49], [6.907, 2.984, 16.162], [7.56, 6.482, 18.356], [3.72, 10.19, 19.654], [7.608, 9.595, 12.276], [8.662, 1.687, 17.93], [8.57, 4.875, 17.884], [3.283, 6.918, 12.739], [4.367, 7.362, 15.099], [3.681, 3.329, 19.605], [0.891, 8.671, 18.223], [0.327, 7.987, 13.355], [4.752, 9.194, 12.8], [2.811, 1.086, 14.792], [9.857, 1.593, 16.302], [10.51, 0.428, 12.26], [7.574, 2.902, 14.56], [9.424, 3.372, 15.5], [1.998, 9.03, 13.368], [6.109, 5.09, 18.082]]}, "run_times": ["melt and quench of 2 cells with the learned potential PET-MAD, 64 runs (168 atoms): 2,033 to 5,583 s each on 4 vCPUs (AMD EPYC, Intel Xeon).", "r²SCAN relaxation, 127 runs (168 atoms): 109 to 1,089 s each on 16 vCPUs (AMD EPYC, Intel Xeon).", "HSE06 single point, 3 runs (168 atoms): 490 to 1,494 s each on 16 vCPUs (AMD EPYC, Intel Xeon)."]}